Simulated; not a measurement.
{"material": "amorphous Hf₄₆Si₃₀Zr₁₅Y₉ oxide", "family": "amorphous high-κ oxides", "design": {"base": "Hf", "second": "Zr", "second_percent": 15, "third": "Y", "third_percent": 9, "fourth": "Si", "fourth_percent": 30, "nitrogen": 0}, "nominal_atomic_percent": {"Hf": 15.57, "O": 66.16, "Si": 10.15, "Y": 3.05, "Zr": 5.08}, "method": "One cell of this glass, which learned potentials quenched from the melt and DFT then relaxed. One cell's values scatter about the glass's. Springs kept the hot anions from pairing. So fast a quench leaves more disorder than a real glass has, and the composition may really crystallise or unmix. VASP then calculated the cells in r²SCAN+rVV10 at one k-point, without spin. A cell counts as relaxed if no force is over 0.15 eV/Å. A learned potential proposes how the ions follow a strain or a field, and directions in which it slides are pinned. That can leave one cell's modulus a fifth too high. The moduli are Voigt's averages, an upper bound. Neighbours are counted within 1.32 times the cation's usual distance to its three nearest anions, and their means are over the cations. The mean bond length averages each kind of bond's median. The formation energy is from the elements' crystals and molecules, whose runs had their own cutoff and k-meshes, with no correction. The electrons' responses are plain r²SCAN's. The spectrum is of independent electrons on a finer mesh, with the empty bands raised by HSE06's shift. Tauc's line is fitted where α is 30,000 to 200,000 per cm, and no gap is given where it ends well below the cells' lowest transitions. The index is at 633 nm, from ε∞ in a finite field, with that spectrum's dispersion.", "check_against_measurements": {"summary": "Against measurements on dense films and bulk glasses of oxides and oxynitrides, this method's mean error, and its root-mean-square error in a change, were: density 1% low and 5% (45 cases); Young's modulus 18% low and 21% (29 cases); index 1% high and 3% (34 cases); dielectric constant κ 3% low and 37% (76 cases); Tauc gap 13% low and 23% (31 cases, and 1 with no value). Over amorphous materials of all sorts, they were 1% high and 2% for 50 bond lengths, and 1% high and 13% for 53 coordination numbers. No formation energy or thermal conductivity was compared.", "properties": {"density": {"bar": "met", "least_change_taken_as_resolved": "12%"}, "Young's modulus": {"bar": "missed, with an error in a change of 21% (23% among films), against a bar of 11% and 64% for predicting no change", "least_change_taken_as_resolved": "26%"}, "refractive index": {"bar": "missed, with an error in a change of 4.1% among films, against a bar of 3.5% and 19% for predicting no change", "least_change_taken_as_resolved": "7%"}, "dielectric constant κ": {"bar": "missed, with an error in a change of 37% (45% among films), against a bar of 15% and 90% for predicting no change", "least_change_taken_as_resolved": "57%"}, "Tauc gap": {"bar": "missed, with an error in a change of 23%, against a bar of 9% and 39% for predicting no change", "least_change_taken_as_resolved": "26%"}, "mean bond length": {"bar": "missed, with an error in a change of 2.7% among films, against a bar of 2% and 22% for predicting no change", "least_change_taken_as_resolved": "4%"}, "mean coordination number": {"bar": "missed, with an error in a change of 13% (15% among films), against a bar of 10% and 69% for predicting no change", "least_change_taken_as_resolved": "17%"}}}, "atoms_in_the_cell": {"Hf": 15, "O": 66, "Si": 10, "Y": 4, "Zr": 5}, "density_g_per_cm3": 5.844, "youngs_modulus_gpa": 84.022, "mean_coordination": 5.324, "mean_bond_length_angstrom": 2.013, "formation_energy_ev_per_atom": -3.471, "static_dielectric_constant": 11.704, "refractive_index": 1.868, "tauc_gap_ev": 5.66, "bulk_modulus_gpa": 81.494, "shear_modulus_gpa": 31.631, "electronic_dielectric_constant": 3.403, "hse06_gap_between_levels_at_gamma_ev": 5.339, "failures": [], "structure_from_the_learned_potential": {"cubic_cell_side_angstrom": 11.122, "positions_angstrom": {"Hf": [[9.148, 0.708, 8.7], [9.35, 5.415, 7.986], [8.727, 4.883, 2.427], [4.097, 0.127, 5.356], [7.902, 0.097, 5.63], [8.857, 7.838, 4.953], [0.51, 10.304, 6.317], [1.377, 2.22, 3.972], [7.594, 7.862, 1.57], [5.213, 7.696, 4.51], [9.731, 6.618, 10.976], [1.562, 8.138, 0.986], [5.952, 2.678, 3.794], [6.16, 10.143, 10.393], [10.582, 10.652, 3.133]], "O": [[4.463, 6.499, 3.282], [9.427, 4.139, 6.477], [10.494, 5.146, 9.663], [8.276, 10.687, 3.653], [0.538, 9.461, 2.084], [4.126, 8.065, 6.185], [4.72, 0.788, 7.322], [6.661, 6.491, 5.275], [4.289, 9.767, 3.943], [9.579, 10.569, 7.086], [2.921, 6.883, 8.317], [7.991, 4.225, 9.431], [1.796, 6.704, 2.374], [0.237, 6.05, 7.545], [8.524, 6.859, 3.243], [7.136, 10.119, 1.262], [4.625, 3.236, 2.508], [5.841, 0.901, 9.683], [9.25, 0.46, 1.672], [3.204, 3.489, 0.353], [10.863, 6.665, 4.906], [4.76, 10.957, 0.69], [4.726, 9.366, 9.291], [0.692, 0.228, 4.582], [9.115, 7.093, 6.763], [7.038, 5.199, 7.463], [2.171, 6.278, 5.829], [10.504, 5.853, 1.607], [5.918, 3.788, 5.454], [8.587, 1.82, 10.317], [2.094, 4.008, 9.114], [10.498, 0.169, 10.29], [9.232, 8.372, 0.709], [9.155, 3.519, 0.802], [9.148, 1.641, 5.342], [10.204, 4.09, 3.47], [10.153, 2.053, 7.747], [7.927, 6.018, 0.813], [5.762, 3.109, 8.379], [5.973, 8.242, 0.324], [2.572, 10.63, 6.46], [0.897, 10.877, 8.282], [2.755, 6.201, 10.989], [0.487, 7.268, 10.651], [0.444, 2.762, 5.599], [6.501, 3.316, 0.119], [7.379, 1.091, 7.538], [3.128, 1.561, 9.843], [7.811, 10.081, 9.216], [3.503, 8.503, 1.054], [1.863, 4.059, 3.223], [10.44, 8.997, 9.064], [6.429, 8.543, 3.141], [0.823, 8.415, 6.58], [7.674, 9.178, 6.058], [5.532, 5.537, 9.629], [1.661, 9.684, 10.419], [0.353, 1.428, 2.358], [0.835, 2.55, 10.834], [4.574, 5.578, 6.665], [6.101, 0.799, 4.994], [6.635, 1.305, 2.297], [10.18, 9.341, 4.705], [3.243, 1.578, 4.41], [8.577, 7.007, 9.232], [7.338, 3.842, 3.203]], "Si": [[10.063, 2.684, 6.225], [6.427, 4.515, 8.852], [5.907, 1.508, 8.169], [6.072, 5.219, 6.119], [3.446, 6.732, 6.777], [7.745, 0.161, 2.218], [2.316, 2.897, 10.256], [0.336, 10.119, 9.626], [0.698, 6.862, 6.217], [7.996, 3.264, 10.789]], "Y": [[3.401, 5.082, 1.937], [4.404, 7.273, 10.115], [4.864, 2.056, 0.559], [3.143, 10.852, 8.7]], "Zr": [[1.407, 5.827, 9.411], [0.447, 5.532, 3.306], [8.757, 8.673, 8.088], [10.438, 1.805, 0.595], [4.884, 9.489, 1.987]]}}, "structure_relaxed_by_dft": {"cubic_cell_side_angstrom": 11.11, "positions_angstrom": {"Hf": [[9.154, 0.69, 8.703], [9.338, 5.403, 7.966], [8.706, 4.861, 2.425], [4.104, 0.108, 5.365], [7.909, 0.084, 5.632], [8.842, 7.816, 4.94], [0.495, 10.301, 6.31], [1.383, 2.202, 3.966], [7.594, 7.846, 1.571], [5.215, 7.716, 4.516], [9.719, 6.592, 10.958], [1.562, 8.112, 0.982], [5.924, 2.652, 3.807], [6.158, 10.139, 10.385], [10.571, 10.642, 3.129]], "O": [[4.469, 6.51, 3.284], [9.395, 4.13, 6.451], [10.484, 5.128, 9.648], [8.263, 10.653, 3.65], [0.544, 9.443, 2.089], [4.144, 8.113, 6.206], [4.716, 0.781, 7.317], [6.689, 6.507, 5.262], [4.306, 9.734, 3.958], [9.555, 10.551, 7.069], [2.917, 6.894, 8.312], [7.985, 4.225, 9.418], [1.789, 6.689, 2.38], [0.234, 6.022, 7.521], [8.532, 6.833, 3.228], [7.145, 10.108, 1.245], [4.602, 3.221, 2.514], [5.844, 0.906, 9.68], [9.24, 0.491, 1.692], [3.204, 3.493, 0.341], [10.844, 6.666, 4.897], [4.752, 10.937, 0.686], [4.728, 9.355, 9.28], [0.68, 0.241, 4.578], [9.11, 7.083, 6.747], [7.034, 5.205, 7.455], [2.179, 6.327, 5.818], [10.5, 5.806, 1.586], [5.916, 3.801, 5.444], [8.58, 1.816, 10.292], [2.109, 4.013, 9.081], [10.503, 0.178, 10.311], [9.24, 8.354, 0.722], [9.135, 3.516, 0.798], [9.157, 1.622, 5.325], [10.18, 4.063, 3.469], [10.136, 2.048, 7.735], [7.913, 6.009, 0.808], [5.757, 3.111, 8.359], [5.967, 8.235, 0.333], [2.554, 10.619, 6.45], [0.878, 10.873, 8.28], [2.729, 6.214, 10.985], [0.474, 7.266, 10.626], [0.457, 2.768, 5.596], [6.485, 3.315, 0.112], [7.381, 1.082, 7.532], [3.115, 1.549, 9.827], [7.801, 10.077, 9.207], [3.5, 8.488, 1.067], [1.856, 4.041, 3.215], [10.394, 9.013, 9.074], [6.446, 8.539, 3.148], [0.784, 8.414, 6.615], [7.653, 9.158, 6.054], [5.523, 5.549, 9.618], [1.664, 9.652, 10.406], [0.382, 1.413, 2.344], [0.831, 2.58, 10.812], [4.585, 5.624, 6.626], [6.098, 0.794, 5.001], [6.609, 1.285, 2.308], [10.166, 9.337, 4.708], [3.252, 1.54, 4.384], [8.571, 6.991, 9.212], [7.311, 3.812, 3.183]], "Si": [[10.058, 2.68, 6.211], [6.417, 4.518, 8.845], [5.908, 1.506, 8.16], [6.083, 5.236, 6.101], [3.449, 6.771, 6.775], [7.739, 0.157, 2.219], [2.319, 2.899, 10.227], [0.334, 10.108, 9.631], [0.688, 6.869, 6.211], [7.981, 3.253, 10.771]], "Y": [[3.402, 5.072, 1.942], [4.391, 7.279, 10.122], [4.849, 2.048, 0.569], [3.131, 10.824, 8.685]], "Zr": [[1.396, 5.821, 9.392], [0.441, 5.509, 3.301], [8.726, 8.662, 8.068], [10.437, 1.817, 0.604], [4.886, 9.477, 1.989]]}}, "run_times": ["melt and quench on the learned potential PET-MAD-S 1.6 (with VASP's single points, to correct its pressure), 6 runs (98 to 101 atoms): 6,835 to 7,837 s each on 4 vCPUs (AMD EPYC).", "r²SCAN+rVV10 relaxation in VASP, 6 runs (98 to 101 atoms): 371 to 627 s each on 16 vCPUs (AMD EPYC, Intel Xeon).", "r²SCAN response to a field in VASP, 4 runs (98 to 100 atoms): 738 to 2,245 s each on 16 vCPUs (AMD EPYC, Intel Xeon).", "r²SCAN+rVV10 force constants in VASP, 4 runs (98 to 100 atoms): 590 to 827 s each on 16 vCPUs (AMD EPYC, Intel Xeon).", "r²SCAN+rVV10 elastic constants in VASP, 6 runs (98 to 101 atoms): 963 to 1,398 s each on 16 vCPUs (AMD EPYC).", "HSE06 levels in VASP, 4 runs (98 to 100 atoms): 136 to 272 s each on 16 vCPUs (AMD EPYC, Intel Xeon).", "r²SCAN optical spectrum in VASP, 4 runs (98 to 100 atoms): 583 to 840 s each on 16 vCPUs (AMD EPYC)."]}